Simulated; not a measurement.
{"formula": "ZnIn5", "space_group": "P-6m2", "property": "electric field gradients and quadrupole couplings", "method": {"name": "r²SCAN", "program": "dft", "known_error": "In our tests on 74 crystals, 83 quadrupole couplings of various elements lay typically 10% from the measured ones, and within 25% four times in five, though small ones can be far off."}, "notes": ["The gradients are for atoms at rest. Vzz is the tensor's principal value of largest size. A coupling is the size of eQVzz/h, for the isotope's tabulated quadrupole moment Q (Stone, IAEA, INDC(NDS)-0833, 2021). A site's number counts its element's sites in the structure's order.", "Spin–orbit coupling is left out, which can move the gradients at and beside In. In our tests it moved some heavy elements' by next to nothing, and Bi's in Bi₂Se₃ by over half."], "caution": "Some of these results are doubtful; see the notes after them.", "values": {"sites": {"Zn": {"Vzz_1e21_V_per_m2": -2.45, "asymmetry": 0.0, "isotope": "67Zn", "quadrupole_coupling_size_MHz": 7.23, "highest_NQR_line_MHz": 2.17}, "In1": {"Vzz_1e21_V_per_m2": 2.14, "asymmetry": 0.0, "Vzz_axis": "along c", "isotope": "115In", "quadrupole_coupling_size_MHz": 39.9, "highest_NQR_line_MHz": 6.65}, "In2": {"Vzz_1e21_V_per_m2": 0.73, "asymmetry": 0.0, "Vzz_axis": "along c", "isotope": "115In", "quadrupole_coupling_size_MHz": 13.5, "highest_NQR_line_MHz": 2.26}, "In3": {"Vzz_1e21_V_per_m2": -4.04, "asymmetry": 0.0, "Vzz_axis": "along c", "isotope": "115In", "quadrupole_coupling_size_MHz": 75.5, "highest_NQR_line_MHz": 12.6}}}, "structure": {"cell": {"a": 3.315, "c": 15.527}, "sites": [["Zn", "1a", 0, 0, 0], ["In", "1d", "1/3", "2/3", 0.5], ["In", "2g", 0, 0, 0.32], ["In", "2h", "1/3", "2/3", 0.1428]], "relaxed_in": "r²SCAN", "starting_structure": "a calculated one from the Alexandria database"}, "ground_state": {"method": "r²SCAN", "program": "dft", "energy_above_hull_meV_per_atom": 74, "magnetic_order": "none"}, "notes_on_the_results": {"notes": ["At In2, a coarser mesh of k-points changes the gradient by 16%.", "By Löwdin's projections, In1's p orbital along the axis of Vzz holds 0.54 electrons, and the two across it 0.57 each on average; In2's p orbital along the axis of Vzz holds 0.54 electrons, and the two across it 0.56 each on average; In3's p orbital along the axis of Vzz holds 0.80 electrons, and the two across it 0.63 each on average. These counts move charge from anions to cations, so they compare only between sites with like neighbours, and to about 0.03 electron. In our tests an imbalance of under 0.2 electron followed the gradient poorly.", "At Zn, a coarser mesh of k-points may change the gradient by up to a quarter, or by 0.04 × 10²¹ V/m² where it is small."]}, "run_times": {"this_property": ["r²SCAN single point with electric field gradients (6 atoms, 3,750 k-points): 15 s on 16 vCPUs (Intel Xeon).", "r²SCAN single point with electric field gradients (6 atoms, 1,444 k-points): 34 s on 4 vCPUs (Intel Xeon).", "r²SCAN single point (6 atoms, 900 k-points): 19 s on 4 vCPUs (Intel Xeon).", "Together these used 7.5 vCPU-minutes."]}}